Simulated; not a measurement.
{"series": "A film of a wurtzite-type crystal (0001), 8 cation planes thick, at the polar bulk's lattice, between Co(0001) electrodes", "what_changes": "the film", "about": "These values are gathered from the members' own records, and the series may have further members that aren't given here. A pair of members is compared in the methods that have both. The methods disagree on it if two put it in opposite orders, each by more than any stated margin, and it's otherwise too close to tell if one is within that margin. Signs are counted likewise. A percentage is null where the mean size is within the margin. Agreement between methods doesn't show that they're right.", "quantities": [{"quantity": "the electron barrier at the top electrode, with the polarisation pointing towards it, with HSE06's band edges, in eV", "methods_and_checks": ["Each is a shorted, periodic stack at 0 K, relaxed in r²SCAN+rVV10 in VASP from one domain, with interfaces that the learned potential PET-MAD proposed. The other methods are single points on that structure. The electrodes are strained onto the film, by amounts and in cells that can differ between members. An alloy is one ordered arrangement. A stack with an electrode of pure Fe, Co or Ni has collinear spin, and any other has no spin, even if it's magnetic. A barrier is the distance from the Fermi level to the film's band edge, extrapolated to its outermost cations along the straight line of the electrostatic potential at its middle's atoms, whose slope is the field. In a polar (001) fluorite that line is fitted with a tail from each face, which falls to 31% a plane, so its field is the one that the middle would have without the faces' distortions. The values with HSE06's edges are r²SCAN+rVV10's, moved by HSE06's shift of the edge in the film's bulk, so for one bulk their changes are r²SCAN+rVV10's own. These ideal interfaces miss our marks against measured ones, which are rough, oxidised and full of defects. Our 52 barriers with HSE06's edges are a mean of 0.6 eV (28%) off, counting three that we couldn't calculate as wholly wrong, and their changes between electrodes 0.47 eV (94%), with 71% of signs right. In GaN the Fermi level always came out too near the valence band, by up to 1.2 eV. In our own tests, HSE06 in the whole stack differed from its edges alone by a mean of 0.15 eV, and by up to 0.7 (25%). An electrode twice as thick moved two stacks' barriers by up to 0.07 eV (3%), and Quantum ESPRESSO matched VASP's PBEsol barriers to a mean of 0.01 eV (under 1%). Faces of nearly the same energy can have very different barriers, and the search can miss a lower one. Between HfO₂, Hf₀.₅Zr₀.₅O₂ and ZrO₂ on one electrode, beyond the usual shift between those films, 30% of the barriers differed by over 0.25 eV (14% of their mean), and the worst by 2.5 eV, which can reverse the change on switching. So such a difference may come from the face that was found, and not from the film or electrode."], "members": [{"member": "AlN", "note": "Its cell has 58 Å², with an electrode strained by up to 4%. It has doubts on a distorted electrode.", "HSE06's edges on r²SCAN+rVV10's line-up": 3.1}, {"member": "Al₀.₆₇Sc₀.₃₃N", "note": "Its cell has 83 Å², with an electrode strained by up to 1%. It has doubts on a distorted electrode.", "HSE06's edges on r²SCAN+rVV10's line-up": 1.9}, {"member": "Al₀.₇₅Sc₀.₂₅N", "note": "Its cell has 36 Å², with an electrode strained by up to 2%. It has doubts on a distorted electrode.", "HSE06's edges on r²SCAN+rVV10's line-up": 2.66}, {"member": "Al₀.₇₅Y₀.₂₅N", "note": "Its cell has 37 Å², with an electrode strained by up to 3%.", "HSE06's edges on r²SCAN+rVV10's line-up": 1.81}, {"member": "Al₀.₈₆Sc₀.₁₄N", "note": "Its cell has 61 Å², with an electrode strained by up to 2%. It has doubts on a distorted electrode.", "HSE06's edges on r²SCAN+rVV10's line-up": 2.33}, {"member": "GaN", "note": "Its cell has 35 Å², with an electrode strained by up to 2%. It has doubts on a distorted electrode.", "HSE06's edges on r²SCAN+rVV10's line-up": 1.69}, {"member": "ZnO", "note": "Its cell has 36 Å², with an electrode strained by up to 1%. It has doubts on a distorted electrode and the k-mesh. ", "HSE06's edges on r²SCAN+rVV10's line-up": 0.69}]}, {"quantity": "the electron barrier at the top electrode, with the polarisation pointing towards it, in eV", "methods_and_checks": ["Each is a shorted, periodic stack at 0 K, relaxed in r²SCAN+rVV10 in VASP from one domain, with interfaces that the learned potential PET-MAD proposed. The other methods are single points on that structure. The electrodes are strained onto the film, by amounts and in cells that can differ between members. An alloy is one ordered arrangement. A stack with an electrode of pure Fe, Co or Ni has collinear spin, and any other has no spin, even if it's magnetic. A barrier is the distance from the Fermi level to the film's band edge, extrapolated to its outermost cations along the straight line of the electrostatic potential at its middle's atoms, whose slope is the field. In a polar (001) fluorite that line is fitted with a tail from each face, which falls to 31% a plane, so its field is the one that the middle would have without the faces' distortions. These ideal interfaces miss our marks against measured ones, which are rough, oxidised and full of defects. Our 52 barriers with HSE06's edges are a mean of 0.6 eV (28%) off, counting three that we couldn't calculate as wholly wrong, and their changes between electrodes 0.47 eV (94%), with 71% of signs right. In GaN the Fermi level always came out too near the valence band, by up to 1.2 eV. In our own tests, HSE06 in the whole stack differed from its edges alone by a mean of 0.15 eV, and by up to 0.7 (25%). An electrode twice as thick moved two stacks' barriers by up to 0.07 eV (3%), and Quantum ESPRESSO matched VASP's PBEsol barriers to a mean of 0.01 eV (under 1%). Faces of nearly the same energy can have very different barriers, and the search can miss a lower one. Between HfO₂, Hf₀.₅Zr₀.₅O₂ and ZrO₂ on one electrode, beyond the usual shift between those films, 30% of the barriers differed by over 0.25 eV (14% of their mean), and the worst by 2.5 eV, which can reverse the change on switching. So such a difference may come from the face that was found, and not from the film or electrode."], "members": [{"member": "AlN", "note": "Its cell has 58 Å², with an electrode strained by up to 4%. It has doubts on a distorted electrode.", "r²SCAN+rVV10": 3.01, "PBEsol": 2.53, "LDA": 2.63, "RPBE": 2.61}, {"member": "Al₀.₆₇Sc₀.₃₃N", "note": "Its cell has 83 Å², with an electrode strained by up to 1%. It has doubts on a distorted electrode.", "r²SCAN+rVV10": 1.56, "PBEsol": 1.27, "LDA": 1.23, "RPBE": 1.36}, {"member": "Al₀.₇₅Sc₀.₂₅N", "note": "Its cell has 36 Å², with an electrode strained by up to 2%. It has doubts on a distorted electrode.", "r²SCAN+rVV10": 2.33, "PBEsol": 1.95, "LDA": 1.9, "RPBE": 2.06}, {"member": "Al₀.₇₅Y₀.₂₅N", "note": "Its cell has 37 Å², with an electrode strained by up to 3%.", "r²SCAN+rVV10": 1.72, "PBEsol": 1.34, "LDA": 1.41, "RPBE": 1.42}, {"member": "Al₀.₈₆Sc₀.₁₄N", "note": "Its cell has 61 Å², with an electrode strained by up to 2%. It has doubts on a distorted electrode.", "r²SCAN+rVV10": 2.01, "PBEsol": 1.79, "LDA": 1.74, "RPBE": 1.87}, {"member": "GaN", "note": "Its cell has 35 Å², with an electrode strained by up to 2%. It has doubts on a distorted electrode.", "r²SCAN+rVV10": 1.32, "PBEsol": 1.01, "LDA": 1.06, "RPBE": 1.07}, {"member": "ZnO", "note": "Its cell has 36 Å², with an electrode strained by up to 1%. It has doubts on a distorted electrode and the k-mesh. ", "r²SCAN+rVV10": 0.24, "PBEsol": -0.04, "LDA": -0.03, "RPBE": 0.1}], "agreement": {"margin": 0.05, "all methods": {"on_each_member's_sign": {"agree": 6, "disagree": 0, "too_close_to_tell": 1}, "on_each_pair's_order": {"agree": 21, "disagree": 0}}, "PBEsol against r²SCAN+rVV10": {"on_each_member's_sign": {"agree": 6, "disagree": 0, "too_close_to_tell": 1}, "on_each_pair's_order": {"agree": 21, "disagree": 0}, "mean_difference": -0.334, "mean_absolute_difference_as_percent_of_the_mean_size": 19.2, "mean_absolute_difference_in_changes_between_members_as_percent_of_their_mean_size": 9.9}, "LDA against r²SCAN+rVV10": {"on_each_member's_sign": {"agree": 6, "disagree": 0, "too_close_to_tell": 1}, "on_each_pair's_order": {"agree": 21, "disagree": 0}, "mean_difference": -0.321, "mean_absolute_difference_as_percent_of_the_mean_size": 18.5, "mean_absolute_difference_in_changes_between_members_as_percent_of_their_mean_size": 7.3}, "RPBE against r²SCAN+rVV10": {"on_each_member's_sign": {"agree": 7, "disagree": 0}, "on_each_pair's_order": {"agree": 21, "disagree": 0}, "mean_difference": -0.243, "mean_absolute_difference_as_percent_of_the_mean_size": 13.9, "mean_absolute_difference_in_changes_between_members_as_percent_of_their_mean_size": 10.9}}}, {"quantity": "the electron barrier at the top electrode, with the polarisation pointing away from it, with HSE06's band edges, in eV", "methods_and_checks": ["Each is a shorted, periodic stack at 0 K, relaxed in r²SCAN+rVV10 in VASP from one domain, with interfaces that the learned potential PET-MAD proposed. The other methods are single points on that structure. The electrodes are strained onto the film, by amounts and in cells that can differ between members. An alloy is one ordered arrangement. A stack with an electrode of pure Fe, Co or Ni has collinear spin, and any other has no spin, even if it's magnetic. A barrier is the distance from the Fermi level to the film's band edge, extrapolated to its outermost cations along the straight line of the electrostatic potential at its middle's atoms, whose slope is the field. In a polar (001) fluorite that line is fitted with a tail from each face, which falls to 31% a plane, so its field is the one that the middle would have without the faces' distortions. The values with HSE06's edges are r²SCAN+rVV10's, moved by HSE06's shift of the edge in the film's bulk, so for one bulk their changes are r²SCAN+rVV10's own. These ideal interfaces miss our marks against measured ones, which are rough, oxidised and full of defects. Our 52 barriers with HSE06's edges are a mean of 0.6 eV (28%) off, counting three that we couldn't calculate as wholly wrong, and their changes between electrodes 0.47 eV (94%), with 71% of signs right. In GaN the Fermi level always came out too near the valence band, by up to 1.2 eV. In our own tests, HSE06 in the whole stack differed from its edges alone by a mean of 0.15 eV, and by up to 0.7 (25%). An electrode twice as thick moved two stacks' barriers by up to 0.07 eV (3%), and Quantum ESPRESSO matched VASP's PBEsol barriers to a mean of 0.01 eV (under 1%). Faces of nearly the same energy can have very different barriers, and the search can miss a lower one. Between HfO₂, Hf₀.₅Zr₀.₅O₂ and ZrO₂ on one electrode, beyond the usual shift between those films, 30% of the barriers differed by over 0.25 eV (14% of their mean), and the worst by 2.5 eV, which can reverse the change on switching. So such a difference may come from the face that was found, and not from the film or electrode."], "members": [{"member": "AlN", "note": "Its cell has 58 Å², with an electrode strained by up to 4%. It has doubts on a distorted electrode.", "HSE06's edges on r²SCAN+rVV10's line-up": 2.95}, {"member": "Al₀.₆₇Sc₀.₃₃N", "note": "Its cell has 83 Å², with an electrode strained by up to 1%. It has doubts on a distorted electrode.", "HSE06's edges on r²SCAN+rVV10's line-up": 1.78}, {"member": "Al₀.₇₅Sc₀.₂₅N", "note": "Its cell has 36 Å², with an electrode strained by up to 2%. It has doubts on a distorted electrode.", "HSE06's edges on r²SCAN+rVV10's line-up": 2.32}, {"member": "Al₀.₇₅Y₀.₂₅N", "note": "Its cell has 37 Å², with an electrode strained by up to 3%.", "HSE06's edges on r²SCAN+rVV10's line-up": 1.52}, {"member": "Al₀.₈₆Sc₀.₁₄N", "note": "Its cell has 61 Å², with an electrode strained by up to 2%. It has doubts on a distorted electrode.", "HSE06's edges on r²SCAN+rVV10's line-up": 2.14}, {"member": "GaN", "note": "Its cell has 35 Å², with an electrode strained by up to 2%. It has doubts on a distorted electrode.", "HSE06's edges on r²SCAN+rVV10's line-up": 1.12}, {"member": "ZnO", "note": "Its cell has 36 Å², with an electrode strained by up to 1%. It has doubts on a distorted electrode and the k-mesh. ", "HSE06's edges on r²SCAN+rVV10's line-up": -0.32}]}, {"quantity": "the electron barrier at the top electrode, with the polarisation pointing away from it, in eV", "methods_and_checks": ["Each is a shorted, periodic stack at 0 K, relaxed in r²SCAN+rVV10 in VASP from one domain, with interfaces that the learned potential PET-MAD proposed. The other methods are single points on that structure. The electrodes are strained onto the film, by amounts and in cells that can differ between members. An alloy is one ordered arrangement. A stack with an electrode of pure Fe, Co or Ni has collinear spin, and any other has no spin, even if it's magnetic. A barrier is the distance from the Fermi level to the film's band edge, extrapolated to its outermost cations along the straight line of the electrostatic potential at its middle's atoms, whose slope is the field. In a polar (001) fluorite that line is fitted with a tail from each face, which falls to 31% a plane, so its field is the one that the middle would have without the faces' distortions. These ideal interfaces miss our marks against measured ones, which are rough, oxidised and full of defects. Our 52 barriers with HSE06's edges are a mean of 0.6 eV (28%) off, counting three that we couldn't calculate as wholly wrong, and their changes between electrodes 0.47 eV (94%), with 71% of signs right. In GaN the Fermi level always came out too near the valence band, by up to 1.2 eV. In our own tests, HSE06 in the whole stack differed from its edges alone by a mean of 0.15 eV, and by up to 0.7 (25%). An electrode twice as thick moved two stacks' barriers by up to 0.07 eV (3%), and Quantum ESPRESSO matched VASP's PBEsol barriers to a mean of 0.01 eV (under 1%). Faces of nearly the same energy can have very different barriers, and the search can miss a lower one. Between HfO₂, Hf₀.₅Zr₀.₅O₂ and ZrO₂ on one electrode, beyond the usual shift between those films, 30% of the barriers differed by over 0.25 eV (14% of their mean), and the worst by 2.5 eV, which can reverse the change on switching. So such a difference may come from the face that was found, and not from the film or electrode."], "members": [{"member": "AlN", "note": "Its cell has 58 Å², with an electrode strained by up to 4%. It has doubts on a distorted electrode.", "r²SCAN+rVV10": 2.86, "PBEsol": 2.44, "LDA": 2.56, "RPBE": 2.49}, {"member": "Al₀.₆₇Sc₀.₃₃N", "note": "Its cell has 83 Å², with an electrode strained by up to 1%. It has doubts on a distorted electrode.", "r²SCAN+rVV10": 1.44, "PBEsol": 1.19, "LDA": 1.18, "RPBE": 1.27}, {"member": "Al₀.₇₅Sc₀.₂₅N", "note": "Its cell has 36 Å², with an electrode strained by up to 2%. It has doubts on a distorted electrode.", "r²SCAN+rVV10": 1.98, "PBEsol": 1.68, "LDA": 1.65, "RPBE": 1.77}, {"member": "Al₀.₇₅Y₀.₂₅N", "note": "Its cell has 37 Å², with an electrode strained by up to 3%.", "r²SCAN+rVV10": 1.42, "PBEsol": 1.09, "LDA": 1.17, "RPBE": 1.16}, {"member": "Al₀.₈₆Sc₀.₁₄N", "note": "Its cell has 61 Å², with an electrode strained by up to 2%. It has doubts on a distorted electrode.", "r²SCAN+rVV10": 1.82, "PBEsol": 1.58, "LDA": 1.55, "RPBE": 1.65}, {"member": "GaN", "note": "Its cell has 35 Å², with an electrode strained by up to 2%. It has doubts on a distorted electrode.", "r²SCAN+rVV10": 0.74, "PBEsol": 0.56, "LDA": 0.64, "RPBE": 0.6}, {"member": "ZnO", "note": "Its cell has 36 Å², with an electrode strained by up to 1%. It has doubts on a distorted electrode and the k-mesh. ", "r²SCAN+rVV10": -0.76, "PBEsol": -0.76, "LDA": -0.75, "RPBE": -0.72}], "agreement": {"margin": 0.05, "all methods": {"on_each_member's_sign": {"agree": 7, "disagree": 0}, "on_each_pair's_order": {"agree": 20, "disagree": 0, "too_close_to_tell": 1}}, "PBEsol against r²SCAN+rVV10": {"on_each_member's_sign": {"agree": 7, "disagree": 0}, "on_each_pair's_order": {"agree": 20, "disagree": 0, "too_close_to_tell": 1}, "mean_difference": -0.246, "mean_absolute_difference_as_percent_of_the_mean_size": 15.6, "mean_absolute_difference_in_changes_between_members_as_percent_of_their_mean_size": 11.8}, "LDA against r²SCAN+rVV10": {"on_each_member's_sign": {"agree": 7, "disagree": 0}, "on_each_pair's_order": {"agree": 20, "disagree": 0, "too_close_to_tell": 1}, "mean_difference": -0.214, "mean_absolute_difference_as_percent_of_the_mean_size": 13.8, "mean_absolute_difference_in_changes_between_members_as_percent_of_their_mean_size": 10.5}, "RPBE against r²SCAN+rVV10": {"on_each_member's_sign": {"agree": 7, "disagree": 0}, "on_each_pair's_order": {"agree": 20, "disagree": 0, "too_close_to_tell": 1}, "mean_difference": -0.183, "mean_absolute_difference_as_percent_of_the_mean_size": 12.3, "mean_absolute_difference_in_changes_between_members_as_percent_of_their_mean_size": 11.0}}}, {"quantity": "the upward polarisation in the film's middle, as a share of the bulk's at the same strain, after relaxing from the upward state", "methods_and_checks": ["Each is a shorted, periodic stack at 0 K, relaxed in r²SCAN+rVV10 in VASP from one domain, with interfaces that the learned potential PET-MAD proposed. The other methods are single points on that structure. The electrodes are strained onto the film, by amounts and in cells that can differ between members. An alloy is one ordered arrangement. A stack with an electrode of pure Fe, Co or Ni has collinear spin, and any other has no spin, even if it's magnetic. The barriers' changes on switching also miss our mark. Eight are a mean of 0.7 eV (130%) from measured ones, which is worse than guessing no change. SrRuO₃'s screening length on BaTiO₃ is 2.1 and 3.4 times two measured ones. An electrode twice as thick moved two stacks' changes by 0.05 eV (14 and 10%). Faces of nearly the same energy can have very different barriers, and the search can miss a lower one. Between HfO₂, Hf₀.₅Zr₀.₅O₂ and ZrO₂ on one electrode, beyond the usual shift between those films, 30% of the barriers differed by over 0.25 eV (14% of their mean), and the worst by 2.5 eV, which can reverse the change on switching. So such a difference may come from the face that was found, and not from the film or electrode."], "members": [{"member": "AlN", "note": "Its cell has 58 Å², with an electrode strained by up to 4%. It has doubts on a distorted electrode.", "r²SCAN+rVV10": 1.0}, {"member": "Al₀.₆₇Sc₀.₃₃N", "note": "Its cell has 83 Å², with an electrode strained by up to 1%. It has doubts on a distorted electrode.", "r²SCAN+rVV10": 1.01}, {"member": "Al₀.₇₅Sc₀.₂₅N", "note": "Its cell has 36 Å², with an electrode strained by up to 2%. It has doubts on a distorted electrode.", "r²SCAN+rVV10": 1.01}, {"member": "Al₀.₇₅Y₀.₂₅N", "note": "Its cell has 37 Å², with an electrode strained by up to 3%.", "r²SCAN+rVV10": 1.01}, {"member": "Al₀.₈₆Sc₀.₁₄N", "note": "Its cell has 61 Å², with an electrode strained by up to 2%. It has doubts on a distorted electrode.", "r²SCAN+rVV10": 1.0}, {"member": "GaN", "note": "Its cell has 35 Å², with an electrode strained by up to 2%. It has doubts on a distorted electrode.", "r²SCAN+rVV10": 1.01}, {"member": "ZnO", "note": "Its cell has 36 Å², with an electrode strained by up to 1%. It has doubts on a distorted electrode and the k-mesh. ", "r²SCAN+rVV10": 1.03}]}, {"quantity": "the top electrode's electron barrier with the polarisation pointing away from it, less that with it pointing towards it, in eV", "methods_and_checks": ["Each is a shorted, periodic stack at 0 K, relaxed in r²SCAN+rVV10 in VASP from one domain, with interfaces that the learned potential PET-MAD proposed. The other methods are single points on that structure. The electrodes are strained onto the film, by amounts and in cells that can differ between members. An alloy is one ordered arrangement. A stack with an electrode of pure Fe, Co or Ni has collinear spin, and any other has no spin, even if it's magnetic. A barrier is the distance from the Fermi level to the film's band edge, extrapolated to its outermost cations along the straight line of the electrostatic potential at its middle's atoms, whose slope is the field. In a polar (001) fluorite that line is fitted with a tail from each face, which falls to 31% a plane, so its field is the one that the middle would have without the faces' distortions. A cubic electrode on a perovskite starts from one registry in both polarities, and otherwise each polarity has its own lowest interfaces. A change in their bonding can outweigh the imperfect screening, and reverse the sign. The barriers' changes on switching also miss our mark. Eight are a mean of 0.7 eV (130%) from measured ones, which is worse than guessing no change. SrRuO₃'s screening length on BaTiO₃ is 2.1 and 3.4 times two measured ones. An electrode twice as thick moved two stacks' changes by 0.05 eV (14 and 10%). Faces of nearly the same energy can have very different barriers, and the search can miss a lower one. Between HfO₂, Hf₀.₅Zr₀.₅O₂ and ZrO₂ on one electrode, beyond the usual shift between those films, 30% of the barriers differed by over 0.25 eV (14% of their mean), and the worst by 2.5 eV, which can reverse the change on switching. So such a difference may come from the face that was found, and not from the film or electrode."], "members": [{"member": "AlN", "note": "Its cell has 58 Å², with an electrode strained by up to 4%. It has doubts on a distorted electrode.", "r²SCAN+rVV10": -0.15, "PBEsol": -0.09, "LDA": -0.08, "RPBE": -0.11}, {"member": "Al₀.₆₇Sc₀.₃₃N", "note": "Its cell has 83 Å², with an electrode strained by up to 1%. It has doubts on a distorted electrode.", "r²SCAN+rVV10": -0.12, "PBEsol": -0.08, "LDA": -0.05, "RPBE": -0.09}, {"member": "Al₀.₇₅Sc₀.₂₅N", "note": "Its cell has 36 Å², with an electrode strained by up to 2%. It has doubts on a distorted electrode.", "r²SCAN+rVV10": -0.34, "PBEsol": -0.27, "LDA": -0.25, "RPBE": -0.28}, {"member": "Al₀.₇₅Y₀.₂₅N", "note": "Its cell has 37 Å², with an electrode strained by up to 3%.", "r²SCAN+rVV10": -0.3, "PBEsol": -0.25, "LDA": -0.24, "RPBE": -0.25}, {"member": "Al₀.₈₆Sc₀.₁₄N", "note": "Its cell has 61 Å², with an electrode strained by up to 2%. It has doubts on a distorted electrode.", "r²SCAN+rVV10": -0.19, "PBEsol": -0.21, "LDA": -0.19, "RPBE": -0.22}, {"member": "GaN", "note": "Its cell has 35 Å², with an electrode strained by up to 2%. It has doubts on a distorted electrode.", "r²SCAN+rVV10": -0.57, "PBEsol": -0.44, "LDA": -0.42, "RPBE": -0.47}, {"member": "ZnO", "note": "Its cell has 36 Å², with an electrode strained by up to 1%. It has doubts on a distorted electrode and the k-mesh. ", "r²SCAN+rVV10": -1.01, "PBEsol": -0.72, "LDA": -0.72, "RPBE": -0.82}], "agreement": {"margin": 0.05, "all methods": {"on_each_member's_sign": {"agree": 6, "disagree": 0, "too_close_to_tell": 1}, "on_each_pair's_order": {"agree": 17, "disagree": 0, "too_close_to_tell": 4}}, "PBEsol against r²SCAN+rVV10": {"on_each_member's_sign": {"agree": 7, "disagree": 0}, "on_each_pair's_order": {"agree": 17, "disagree": 0, "too_close_to_tell": 4}, "mean_difference": 0.0886, "mean_absolute_difference_as_percent_of_the_mean_size": 24.6, "mean_absolute_difference_in_changes_between_members_as_percent_of_their_mean_size": 30.9}, "LDA against r²SCAN+rVV10": {"on_each_member's_sign": {"agree": 6, "disagree": 0, "too_close_to_tell": 1}, "on_each_pair's_order": {"agree": 17, "disagree": 0, "too_close_to_tell": 4}, "mean_difference": 0.104, "mean_absolute_difference_as_percent_of_the_mean_size": 27.2, "mean_absolute_difference_in_changes_between_members_as_percent_of_their_mean_size": 29.2}, "RPBE against r²SCAN+rVV10": {"on_each_member's_sign": {"agree": 7, "disagree": 0}, "on_each_pair's_order": {"agree": 17, "disagree": 0, "too_close_to_tell": 4}, "mean_difference": 0.0629, "mean_absolute_difference_as_percent_of_the_mean_size": 18.7, "mean_absolute_difference_in_changes_between_members_as_percent_of_their_mean_size": 22.4}}}, {"quantity": "the top electrode's effective screening length, in Å", "methods_and_checks": ["Each is a shorted, periodic stack at 0 K, relaxed in r²SCAN+rVV10 in VASP from one domain, with interfaces that the learned potential PET-MAD proposed. The other methods are single points on that structure. The electrodes are strained onto the film, by amounts and in cells that can differ between members. An alloy is one ordered arrangement. A stack with an electrode of pure Fe, Co or Ni has collinear spin, and any other has no spin, even if it's magnetic. A barrier is the distance from the Fermi level to the film's band edge, extrapolated to its outermost cations along the straight line of the electrostatic potential at its middle's atoms, whose slope is the field. In a polar (001) fluorite that line is fitted with a tail from each face, which falls to 31% a plane, so its field is the one that the middle would have without the faces' distortions. The effective screening length is ε₀ times the barrier's change on switching, over the displacement field's. A cubic electrode on a perovskite starts from one registry in both polarities, and otherwise each polarity has its own lowest interfaces. A change in their bonding can outweigh the imperfect screening, and reverse the sign. The barriers' changes on switching also miss our mark. Eight are a mean of 0.7 eV (130%) from measured ones, which is worse than guessing no change. SrRuO₃'s screening length on BaTiO₃ is 2.1 and 3.4 times two measured ones. An electrode twice as thick moved two stacks' changes by 0.05 eV (14 and 10%). Faces of nearly the same energy can have very different barriers, and the search can miss a lower one. Between HfO₂, Hf₀.₅Zr₀.₅O₂ and ZrO₂ on one electrode, beyond the usual shift between those films, 30% of the barriers differed by over 0.25 eV (14% of their mean), and the worst by 2.5 eV, which can reverse the change on switching. So such a difference may come from the face that was found, and not from the film or electrode."], "members": [{"member": "AlN", "note": "Its cell has 58 Å², with an electrode strained by up to 4%. It has doubts on a distorted electrode.", "r²SCAN+rVV10": -0.005}, {"member": "Al₀.₆₇Sc₀.₃₃N", "note": "Its cell has 83 Å², with an electrode strained by up to 1%. It has doubts on a distorted electrode.", "r²SCAN+rVV10": -0.005}, {"member": "Al₀.₇₅Sc₀.₂₅N", "note": "Its cell has 36 Å², with an electrode strained by up to 2%. It has doubts on a distorted electrode.", "r²SCAN+rVV10": -0.013}, {"member": "Al₀.₇₅Y₀.₂₅N", "note": "Its cell has 37 Å², with an electrode strained by up to 3%.", "r²SCAN+rVV10": -0.011}, {"member": "Al₀.₈₆Sc₀.₁₄N", "note": "Its cell has 61 Å², with an electrode strained by up to 2%. It has doubts on a distorted electrode.", "r²SCAN+rVV10": -0.007}, {"member": "GaN", "note": "Its cell has 35 Å², with an electrode strained by up to 2%. It has doubts on a distorted electrode.", "r²SCAN+rVV10": -0.019}, {"member": "ZnO", "note": "Its cell has 36 Å², with an electrode strained by up to 1%. It has doubts on a distorted electrode and the k-mesh. ", "r²SCAN+rVV10": -0.049}]}, {"quantity": "the field along the polarisation, in MV/cm", "methods_and_checks": ["Each is a shorted, periodic stack at 0 K, relaxed in r²SCAN+rVV10 in VASP from one domain, with interfaces that the learned potential PET-MAD proposed. The other methods are single points on that structure. The electrodes are strained onto the film, by amounts and in cells that can differ between members. An alloy is one ordered arrangement. A stack with an electrode of pure Fe, Co or Ni has collinear spin, and any other has no spin, even if it's magnetic. A barrier is the distance from the Fermi level to the film's band edge, extrapolated to its outermost cations along the straight line of the electrostatic potential at its middle's atoms, whose slope is the field. In a polar (001) fluorite that line is fitted with a tail from each face, which falls to 31% a plane, so its field is the one that the middle would have without the faces' distortions. A cubic electrode on a perovskite starts from one registry in both polarities, and otherwise each polarity has its own lowest interfaces. A change in their bonding can outweigh the imperfect screening, and reverse the sign. The barriers' changes on switching also miss our mark. Eight are a mean of 0.7 eV (130%) from measured ones, which is worse than guessing no change. SrRuO₃'s screening length on BaTiO₃ is 2.1 and 3.4 times two measured ones. An electrode twice as thick moved two stacks' changes by 0.05 eV (14 and 10%). Faces of nearly the same energy can have very different barriers, and the search can miss a lower one. Between HfO₂, Hf₀.₅Zr₀.₅O₂ and ZrO₂ on one electrode, beyond the usual shift between those films, 30% of the barriers differed by over 0.25 eV (14% of their mean), and the worst by 2.5 eV, which can reverse the change on switching. So such a difference may come from the face that was found, and not from the film or electrode."], "members": [{"member": "AlN", "note": "Its cell has 58 Å², with an electrode strained by up to 4%. It has doubts on a distorted electrode.", "r²SCAN+rVV10": 0.85, "PBEsol": 0.53, "LDA": 0.44, "RPBE": 0.66}, {"member": "Al₀.₆₇Sc₀.₃₃N", "note": "Its cell has 83 Å², with an electrode strained by up to 1%. It has doubts on a distorted electrode.", "r²SCAN+rVV10": 0.69, "PBEsol": 0.45, "LDA": 0.3, "RPBE": 0.49}, {"member": "Al₀.₇₅Sc₀.₂₅N", "note": "Its cell has 36 Å², with an electrode strained by up to 2%. It has doubts on a distorted electrode.", "r²SCAN+rVV10": 1.96, "PBEsol": 1.53, "LDA": 1.42, "RPBE": 1.62}, {"member": "Al₀.₇₅Y₀.₂₅N", "note": "Its cell has 37 Å², with an electrode strained by up to 3%.", "r²SCAN+rVV10": 1.65, "PBEsol": 1.39, "LDA": 1.31, "RPBE": 1.42}, {"member": "Al₀.₈₆Sc₀.₁₄N", "note": "Its cell has 61 Å², with an electrode strained by up to 2%. It has doubts on a distorted electrode.", "r²SCAN+rVV10": 1.1, "PBEsol": 1.21, "LDA": 1.1, "RPBE": 1.26}, {"member": "GaN", "note": "Its cell has 35 Å², with an electrode strained by up to 2%. It has doubts on a distorted electrode.", "r²SCAN+rVV10": 3.16, "PBEsol": 2.44, "LDA": 2.32, "RPBE": 2.58}, {"member": "ZnO", "note": "Its cell has 36 Å², with an electrode strained by up to 1%. It has doubts on a distorted electrode and the k-mesh. ", "r²SCAN+rVV10": 5.49, "PBEsol": 3.92, "LDA": 3.91, "RPBE": 4.47}], "agreement": {"margin": 0.3, "all methods": {"on_each_member's_sign": {"agree": 6, "disagree": 0, "too_close_to_tell": 1}, "on_each_pair's_order": {"agree": 17, "disagree": 0, "too_close_to_tell": 4}}, "PBEsol against r²SCAN+rVV10": {"on_each_member's_sign": {"agree": 7, "disagree": 0}, "on_each_pair's_order": {"agree": 17, "disagree": 0, "too_close_to_tell": 4}, "mean_difference": -0.49, "mean_absolute_difference_as_percent_of_the_mean_size": 24.5, "mean_absolute_difference_in_changes_between_members_as_percent_of_their_mean_size": 31.0}, "LDA against r²SCAN+rVV10": {"on_each_member's_sign": {"agree": 6, "disagree": 0, "too_close_to_tell": 1}, "on_each_pair's_order": {"agree": 17, "disagree": 0, "too_close_to_tell": 4}, "mean_difference": -0.586, "mean_absolute_difference_as_percent_of_the_mean_size": 27.5, "mean_absolute_difference_in_changes_between_members_as_percent_of_their_mean_size": 29.6}, "RPBE against r²SCAN+rVV10": {"on_each_member's_sign": {"agree": 7, "disagree": 0}, "on_each_pair's_order": {"agree": 17, "disagree": 0, "too_close_to_tell": 4}, "mean_difference": -0.343, "mean_absolute_difference_as_percent_of_the_mean_size": 18.3, "mean_absolute_difference_in_changes_between_members_as_percent_of_their_mean_size": 22.4}}}]}